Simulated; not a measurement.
{"formula": "Cs3VBr6", "space_group": "R-3c", "property": "refractive index and optical absorption", "method": {"name": "r²SCAN+U+rVV10 by independent particles, moved to HSE06's gap, without excitons, local fields, phonons or spin–orbit coupling", "program": "dft", "known_error": "We have no test on magnets, and in our tests on 54 other crystals with direct gaps over 1.2 eV, it missed the refractive index measured below the gap by 3% on average."}, "notes": ["In a magnet one shift for all transitions is crude, and those within an ion's own shell, which colour many such crystals, are missing.", "The onsets share the error of HSE06's gap. In our tests on 44 magnetic insulators of 3d metals, HSE06 missed the measured gap, mostly an edge of absorption, by 0.7 eV on average, and was usually too wide.", "Coordinates of k are in the reciprocal axes of the conventional cell.", "The remaining notes are on the crystal's structure and ground state.", "In our tests on five chlorides and bromides, the gap in r²SCAN with a U was up to 1.5 eV too narrow.", "r²SCAN+U+rVV10 can choose the wrong magnetic order, or give one to a crystal that really has none."], "caution": "The crystal's structure or ground state is in some doubt; see the notes after the results.", "structure": {"cell": {"a": 13.136, "c": 16.149}, "sites": [["Cs", "18e", 0.356, 0, 0.25], ["V", "6b", 0, 0, 0], ["Br", "36f", 0.0137, 0.1653, 0.4068]], "relaxed_in": "r²SCAN+U+rVV10 (U = 1 eV on V)", "starting_structure": "a calculated one from the Alexandria database"}, "values": {"refractive_index_at_long_wavelengths": 1.72, "electronic_permittivity": 2.97, "refractive_index_at_589_nm": 1.77, "refractive_index_at_589_nm_by_polarisation": {"across c": 1.77, "along c": 1.76}, "birefringence_at_long_wavelengths": 0.01, "birefringence_at_589_nm": 0.011, "abbe_number": 21, "onset_of_direct_absorption_at_1_per_μm_eV": 3.31, "onset_above_band_gap_eV": 0.46, "onset_of_direct_absorption_at_10_per_μm_eV": 3.86, "direct_absorption_at_589_nm_per_μm": 0, "efficiency_of_an_ideal_solar_cell_0.5_μm_thick_by_direct_absorption_percent": 2.7}, "ground_state": {"method": "r²SCAN+U+rVV10", "program": "dft", "energy_above_hull_meV_per_atom": 40, "magnetic_order": "ferromagnetic", "kind_of_order_is_decided_in_this_method": false}, "notes_on_the_results": {"notes": ["Every transition is moved up by 1.31 eV, which makes the least direct gap 2.89 eV, as in HSE06. The band gap in HSE06 is 2.86 eV, and without phonons nothing is absorbed between the two.", "The transition across r²SCAN+U+rVV10's least direct gap, at the zone-boundary point k = (0, 0.5, 1), is forbidden or nearly so: its Kane energy 2|p|²/m is under 0.01 eV. The first transition at that point whose mean Kane energy is 1 eV or more lies 2.07 eV higher.", "Direct absorption that is under 1 per μm, but can still matter in a thick piece, begins at the least direct gap of 2.89 eV.", "Some polarisation reaches 1 per μm at 3.30 eV, and at 3.52 eV all of them do, a spread of 0.22 eV. By axis, it is first reached at 3.30 eV across c and 3.52 eV along c.", "Up to 10 eV, the mean ε₂, smoothed by 0.1 eV, has 5 peaks, of which the lowest in energy and the most prominent are 0.72 at 3.9 eV, 1.9 at 5.0 eV, 3.3 at 6.5 eV and 2.7 at 7.5 eV.", "Sunlight (AM1.5G) offers 2.7 mA/cm² above the band gap of 2.86 eV, of which a film 500 nm thick on a mirror, with no reflection at its front, absorbs 1.2. With only the radiative loss of a perfect absorber with that gap, a film's efficiency would be 2.7%.", "The remaining notes are on the crystal's structure and ground state.", "The magnetic order is undecided, since the lowest states are too close to rank with confidence. The spins lie 8.0 Å or more apart and hardly couple, so they would be paramagnetic at all but the lowest temperatures."]}, "run_times": {"this_property": ["HSE06 single point with band energies (20 atoms, 3×3×3 k-mesh, bands at 4 k-points, spin-polarised): 1.8 min on 32 vCPUs (Intel Xeon).", "r²SCAN+U+rVV10 single point with independent-particle optics (20 atoms, 4×4×4 k-mesh, 228 bands, k·p interpolation between the k-points, spin-polarised): 93 s on 16 vCPUs (Intel Xeon).", "r²SCAN+U+rVV10 single point with independent-particle optics (20 atoms, 4×4×4 k-mesh, 1 k-point for the optics, 54 empty bands, spin-polarised): 1.8 min on 16 vCPUs (Intel Xeon).", "Together these used 1.8 vCPU-hours."]}}